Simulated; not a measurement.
{"fragment": "IrO2", "formula": "IrO2", "face": "Ir(111)", "about": "Part of a network of reactions for the thermal atomic layer deposition of Ir on itself. The slab was cut from the crystal at rev-vdW-DF2's lattice (a = 3.859 Å), and is 11.1 Å thick, with its lowest 67% of atoms held. In rev-vdW-DF2's tests of this slab with Cl, CO and an adatom, a finer k-mesh than the energies' moved an energy of adsorption by up to 0.02 eV (1.0%), a wider cell (where the site was the same) by 0.05 eV (2.3%), and more held layers by 0.06 eV (2.9%), where the percentages are of those energies' mean size.", "method": "Plane-wave PAW DFT. rev-vdW-DF2 made the structures and vibrations, from starts that learned potentials proposed, and r²SCAN+rVV10, optB88-vdW and RPBE are single points on those structures. optB88-vdW is close kin to rev-vdW-DF2, so their agreement shows little, and RPBE has no dispersion, so it binds large fragments too weakly. A star marks what is adsorbed. Each fragment is alone in its cell on a clean face, where a film that grows is crowded and rough. Energies are electronic, with no zero-point energy unless they say so. The slab is Ir96, with its lowest 64 atoms held, in a cell of 1.03 nm² by 27.5 Å, with a dipole correction. Its k-mesh is 2×2 shifted for structures and 3×3 shifted for energies, which are extrapolated from a Gaussian smearing of 0.2 eV. Each energy had a search for lower electronic states. rev-vdW-DF2's also tested for a magnet, and the other methods have spin only where it found one. Free molecules and solids were relaxed in rev-vdW-DF2 too, in cells and meshes of their own, and each method has one cutoff for them and the slab. Atoms count as bonded within 1.22 times the sum of their covalent radii plus 0.1 Å, and hollows of different stacking aren't told apart. Wavenumbers are with the slab held still, so by the reduced mass the stretch of a bond to one of its atoms is too low, by up to about half where that atom is much the lighter.", "search": "The learned potential PET-MAD relaxed 48 starts, which were made by docking it at random sites. It then tried 32 changes to the lowest. Another learned potential relaxed 48 more starts. DFT relaxed 3 of the proposed structures.", "known_errors": ["Against 9 binding energies of H, O and small molecules on Ru, Rh and Ir, derived from measurements, the mean absolute error was 0.33 eV (29% of the mean size) in rev-vdW-DF2, 0.49 (43%) in r²SCAN+rVV10, 0.33 (29%) in optB88-vdW and 0.29 (25%) in RPBE. In rev-vdW-DF2, all of them were too strong. RPBE's error is mostly that of NH₃ and two alkanes, which it binds too weakly or not at all. In rev-vdW-DF2, 7 differences between them of over 0.2 eV (0.61 on average) were 25% off, and 100% had the right sign. So rev-vdW-DF2 missed our pass mark (0.2 eV and 25%, with differences under 50% off and 85% right in sign). Trends between faces are barely tested. No measured case had a halogen, a precursor or a large ligand, or was on Mo or a compound.", "In all 26 whole reactions that were checked against tabulated enthalpies (of metal halides, carbonyls and RuO₄), all four methods put the way from the gaseous precursor to the film too far uphill, by a mean 1.6 to 1.9 eV a molecule (47% to 57% of the mean size). Their spread doesn't show this error, and how it's shared among the steps is unknown.", "A random 75 early fragments were searched again, about three times as hard and from another seed. In rev-vdW-DF2 that found a state over 0.1 eV lower (3% of a mean formation energy) in 6 of them, by at most 0.8 eV. The larger ones among them had had about 50 to 65 starts on PET-MAD, where later ones have 112."], "first_starts_that_became_something_else_on_PET-MAD": {"IrO* + O*": 1}, "adsorption_energy_eV": {"reaction": "IrO2(g) → IrO2*", "unpaired_electrons_in_the_gas": 1, "rev-vdW-DF2": -4.18, "r²SCAN+rVV10": -4.63, "optB88-vdW": -4.1, "RPBE": -3.12, "range": "1.51 eV, 38% of their mean size (0.53 eV without RPBE)", "signs": "agree"}, "formation_energy_eV": {"reaction": "Ir(solid) + 2 H2O(g) → IrO2* + 2 H2(g)", "rev-vdW-DF2": 2.11, "r²SCAN+rVV10": 2.23, "optB88-vdW": 1.92, "RPBE": 2.42, "range": "0.50 eV, 23% of their mean size (0.31 eV without RPBE)", "signs": "agree"}, "desorption": {"about": "Whole, by detailed balance with an ideal gas, assuming that every collision sticks with no barrier, on 15 sites a nm². It may react sooner. The adsorbate's atoms vibrate harmonically on a rigid slab, with imaginary modes and those under 50 cm⁻¹ raised to that, which understates the entropy of what is loosely bound.", "°C": [200, 300, 400], "rev-vdW-DF2_zero_point_change_on_adsorbing_eV": 0.04, "free_energy_of_adsorption_at_10_Pa_eV": {"rev-vdW-DF2": [-2.8, -2.53, -2.25], "r²SCAN+rVV10": [-3.25, -2.97, -2.7], "optB88-vdW": [-2.72, -2.44, -2.17], "RPBE": [-1.74, -1.46, -1.19]}, "log10_rate_constant_per_s": {"rev-vdW-DF2": [-26.1, -18.5, -13.2], "r²SCAN+rVV10": [-30.9, -22.5, -16.6], "optB88-vdW": [-25.2, -17.8, -12.6], "RPBE": [-14.8, -9.2, -5.3], "range": [16.1, 13.3, 11.3], "range_without_RPBE": [5.7, 4.7, 4.0]}}, "in_rev-vdW-DF2": {"bonded": "Ir to 3 Ir; O to 1 Ir", "bonds_to_the_slab_Å": {"Ir1–Ir(s)": [2.49, 2.5, 2.91], "O2–Ir(s)": [2.0]}, "own_bonds_Å": {"Ir1–O2": 1.86, "Ir1–O3": 1.71}, "bader_charge_e": -0.38, "bader_charges_e": {"Ir1": 0.98, "O2": -0.74, "O3": -0.63}, "work_function_eV": {"clean": 5.75, "with_it": 5.99}, "d_band_centre_of_the_bonded_atoms_when_clean_eV": -2.13, "largest_move_of_a_slab_atom_Å": 0.13, "wavenumbers_cm-1": "61 81 129 142 172 186 414 624 911", "poses_and_their_eV_above_it_on_the_structures_mesh": [["Ir to 3 Ir; O to 1 Ir", 0.0], ["Ir to 3 Ir; O to 2 Ir", 0.25], ["Ir to 4 Ir; O to 1 Ir (×2)", 0.26]], "structure_Å": "Ir1 0.00 0.00 2.05; O2 -0.01 1.86 2.08; O3 0.00 -1.18 3.29; Ir(s) -1.47 -0.27 0.05; Ir(s) 1.47 -0.29 0.06; Ir(s) -0.01 2.17 0.11"}, "run_times": ["a search for a fragment's poses with the learned potential PET-MAD (99 atoms): 217 s on 16 vCPUs (AMD EPYC).", "relaxations with a learned potential, and not DFT (99 atoms): 4 s on one shared H100.", "rev-vdW-DF2 relaxation of a slab, 4 runs (96 to 99 atoms): 58 to 189 s each on 16 vCPUs (AMD EPYC).", "rev-vdW-DF2 single point on a slab, with a search for lower electronic states, 3 runs (96 to 99 atoms): 30 to 457 s each on 16 vCPUs (AMD EPYC).", "r²SCAN+rVV10 single point on a slab, with a search for lower electronic states, 2 runs (96 to 99 atoms): 206 to 211 s each on 16 vCPUs (AMD EPYC).", "optB88-vdW single point on a slab, with a search for lower electronic states, 2 runs (96 to 99 atoms): 52 to 65 s each on 16 vCPUs (AMD EPYC).", "RPBE single point on a slab, with a search for lower electronic states, 2 runs (96 to 99 atoms): 39 to 47 s each on 16 vCPUs (AMD EPYC).", "rev-vdW-DF2 force constants of an adsorbate by finite differences in the DFT code (99 atoms): 421 s on 16 vCPUs (AMD EPYC)."]}